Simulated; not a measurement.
{"title": "Electromigration: the electrons' wind on dissolved Ag as it jumps into a vacancy of Mo", "method": "Plane-wave PAW DFT, at 570 eV with a Fermi–Dirac smearing of 0.1 eV and no spin–orbit coupling, in a cell of 64 sites at the cold lattice. r²SCAN relaxed this named jump's ends, from shaken starts, and its path, by a nudged elastic band of five images, and searched its start and top for lower electronic states. Other routes through the crystal weren't searched here. On a spline through that band, and with no further relaxation, 9 images (half of them by symmetry) gave self-consistent Hamiltonians on 5×5×5 k-points, which the program projected on s, p and d orbitals on 2×2×2. The highest energy is that of a parabola through the top three. The wind is from our own script, and not from that program. It sets each Hamiltonian into the infinite crystal, solves for the scattered waves at the Fermi level (broadened by 0.06 eV) to all orders, fills them as a current would with one relaxation time for all, and sums their work on the atom and its yielding neighbours. Between images it interpolates the Hamiltonians by a cubic, and takes more points of that wherever the force peaks. PBEsol, RPBE and LAK take the same path, scaled to each one's own volume of the crystal, and start from the same spin state. This is a jump in the bulk, whereas atoms in a thin line mostly move along its boundaries and faces. LAK's energies aren't given.", "our tests": "From cells of 64 sites to ones of 108 or 125, r²SCAN's K changed by 1 to 11% for the own atoms of Al, Cu and Mo, by 9 µΩ·cm (over half of a value near zero) for Rh's, and by 40% for Ni in NiAl. From about 100 sites to twice as many, it changed by 7% for that jump and by 4% for one of Al in CuAl2. Twice as many images changed it by 2% or less for Mn in Cu and Nb in Al3Nb, by 3 and 12 µΩ·cm (17% and nearly all, of values near zero) for Ir in IrAl and Rh in RhSi, and by 6 to 48% for Co in Cu, Rh, Ir, W and Co2Si, whose electronic state seems to switch on the way. A band of 11 images changed it by at most 5% in five crooked jumps, and twice the broadening raised Mo's by 11%. On unrelaxed jumps in PBEsol, a rough second route through the program's own linear response gave the force at the top within about 15% in Cu and Al and 35% in Mo. The single relaxation time is untested, and matters most where electrons and holes nearly cancel.", "lab check": "This method missed its lab check. Against 14 firmly measured effective charges times resistivities, nearly all in noble or simple metals, the main method had the wrong sign in 1 (sodium, whose cold cell distorted), and erred by a factor of 1.7 on average, with a wrong sign counted as tenfold. Against 14 less certain ones it had the wrong sign in 4, and the factor was 3.3. In transition metals its sign was wrong in 3 of 4. Most measurements include the direct force, and laboratories differ severalfold. We found none for Ru, Mo, Rh, Ir, W or a compound.", "host": {"formula": "Mo", "structure": "bcc", "space group": "Im-3m (229)", "a, b and c in r²SCAN, Å": [3.151, 3.151, 3.151]}, "jump": {"sites": "from the Mo site to another", "length, Å": 2.73, "in units of a, b and c": [0.5, 0.5, 0.5]}, "result": {"about": "K is the current's work over the whole jump, divided by the jump's length, the charge e and the current density. It's negative where the atom is pushed along the electrons' flow, towards the anode, and K over the metal's resistivity is the wind's part of this jump's effective charge Z*. The field's direct force isn't in it. An element's measured Z* combines all the jumps that carry it through the crystal, and a solute's also has the flow of vacancies around it.", "the wind's coefficient K, in µΩ·cm, for a current along the jump": {"r²SCAN": -56, "PBEsol": -49, "RPBE": -51, "LAK": -64}, "K with the Fermi level 0.05 eV lower and higher, in r²SCAN": [-60, -50], "direction": "As calculated, with the current along the jump, the wind pushes it along the electrons' flow in each method, and their range is 27% of their mean. K's real sign may be the opposite, since this method often had the wrong sign against the few, uncertain measurements in transition metals.", "the size of its mean force at 10 MA/cm², in r²SCAN, eV/µm": 0.056, "the highest energy over the start, with no current, eV": {"r²SCAN": 0.67, "PBEsol": 0.6, "RPBE": 0.53}, "rates": {"about": "The common logarithm of (kT/h) exp(−E/kT), per second, for this jump once the vacancy is there, with the highest energy as E. The prefactor is assumed, so it may be a power of ten or two off. In our tests, larger cells changed such barriers by up to 7%, or by up to about 2.5 powers of ten at 105 °C.", "105 °C": {"r²SCAN": 4.0, "PBEsol": 4.9, "RPBE": 5.8}, "400 °C": {"r²SCAN": 8.1, "PBEsol": 8.7, "RPBE": 9.2}}}, "along the path, in r²SCAN": {"the atom's progress along the jump at each image, Å": [0.22, 0.5, 0.78, 1.07, 1.36, 1.66, 1.95, 2.23, 2.51], "energy at each image, eV": [0.0, 0.1, 0.32, 0.56, 0.67, 0.56, 0.32, 0.1, 0.0], "K in each stretch between images, µΩ·cm": [-105, -90, -45, -28, -28, -45, -90, -105], "its nearest atoms in r²SCAN, Å": {"at the start": ["3 Mo at 2.74", "3 Mo at 2.83", "4 Mo at 2.99", "3 Mo at 3.25"], "at the top": ["6 Mo at 2.70"]}, "the whole defect's resistivity, µΩ·cm per at.%": {"by our script, with Ziman's formula, along the jump": {"at the start": 9.79, "at the middle image": 10.9}, "at the start, as a mean over directions": {"by that formula": 11.8, "by the program's own solver, in r²SCAN": 10.5}}}, "series": ["The electrons' wind on dissolved Ag in conductors for wiring", "The electrons' wind on atoms that jump 2.73 Å into a vacancy of Mo"], "structures, in r²SCAN": {"crystal": {"primitive vectors, Å": [[-1.5755, 1.5755, 1.5755], [1.5755, -1.5755, 1.5755], [1.5755, 1.5755, -1.5755]], "atoms, Å": ["Mo 0 0 0"], "supercell, in primitive vectors": [[4, 0, 0], [0, 4, 0], [0, 0, 4]]}, "the jump's two sites, Å": [[0.0, 0.0, 0.0], [1.5755, 1.5755, 1.5755]], "the atom and its nearest at the start, from its first site": ["Ag 0.129 0.129 0.13", "Mo 1.619 1.619 -1.616", "Mo -1.616 1.619 1.619", "Mo 1.62 -1.618 1.62", "Mo 1.598 -1.579 -1.579", "Mo -1.581 -1.581 1.597", "Mo -1.581 1.598 -1.58", "Mo 3.111 0.02 0.02", "Mo 0.022 0.02 3.113", "Mo -1.595 -1.595 -1.596", "Mo 0.019 3.113 0.018", "Mo -0.001 -3.117 -0.002", "Mo -3.118 -0.001 -0.003", "Mo -0.002 -0.001 -3.118", "Mo -0.001 3.137 3.136", "Mo 3.138 3.138 -0.001", "Mo 3.139 -0.001 3.137"], "the atom and its nearest at the top, from its first site": ["Ag 0.788 0.788 0.788", "Mo 1.609 -1.648 1.61", "Mo 3.225 -0.032 -0.033", "Mo -1.649 1.608 1.609", "Mo -0.034 3.224 -0.035", "Mo 1.607 1.608 -1.65", "Mo -0.031 -0.032 3.226", "Mo 0.015 3.107 3.105", "Mo 1.56 -1.532 -1.529", "Mo -1.533 -1.534 1.56", "Mo -1.534 1.561 -1.532", "Mo 3.108 3.11 0.016", "Mo 3.109 0.014 3.107", "Mo -3.116 0.001 -0.002", "Mo 1.574 4.691 1.575", "Mo 1.576 1.574 4.691", "Mo 0.001 -3.116 0.001", "Mo -0.001 0.001 -3.115", "Mo 4.691 1.574 1.577", "Mo 3.155 3.154 3.157", "Mo -1.58 -1.578 -1.581"]}, "run_times": ["r²SCAN relaxation of the perfect crystal (1 atoms): 5 s on 8 vCPUs (AMD EPYC).", "r²SCAN relaxations and nudged elastic band in the DFT code (63 atoms): 5,341 s on 16 vCPUs (AMD EPYC).", "r²SCAN single points along a jump, with their models in local orbitals, in the DFT code (63 atoms): 1,951 s on 16 vCPUs (Intel Xeon).", "PBEsol stresses of the perfect crystal, for its volume, in the DFT code (1 atoms): 10 s on 8 vCPUs (AMD EPYC).", "PBEsol single points along a jump, with their models in local orbitals, in the DFT code (63 atoms): 821 s on 16 vCPUs (AMD EPYC).", "RPBE stresses of the perfect crystal, for its volume, in the DFT code (1 atoms): 6 s on 8 vCPUs (AMD EPYC).", "RPBE single points along a jump, with their models in local orbitals, in the DFT code (63 atoms): 1,275 s on 16 vCPUs (Intel Xeon).", "LAK stresses of the perfect crystal, for its volume, in the DFT code (1 atoms): 7 s on 8 vCPUs (AMD EPYC).", "LAK single points along a jump, with their models in local orbitals, in the DFT code (63 atoms): 679 s on 16 vCPUs (AMD EPYC).", "r²SCAN residual resistivity in the DFT code (63 atoms): 225 s on 16 vCPUs (Intel Xeon)."]}